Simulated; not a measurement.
{"formula": "Ca2LaNi", "space_group": "Cmcm", "property": "orbital make-up of the electronic states", "method": {"name": "r²SCAN, with Löwdin's projections of the states", "program": "our DFT code", "known_error": "In our tests on 61 crystals, our DFT code and VASP agreed within 0.05 eV on a centre and 1 point on a share nine times in ten, but another choice of orbitals often changes a share by 10 to 60% of itself, and typically moves a centre by 0.1 eV, or by 0.3 for an early metal's d and 0.7 for a metal's p."}, "notes": ["Our DFT code projects the states on free atoms' orbitals, made orthogonal by Löwdin's method, and our own script averages over energy, so counts and shares are approximate.", "A shell's centre is the mean energy of the middle 80% of its filled states, over all its element's atoms, and its marks are the means around their 10% and 90% points. Its count includes its share of the bonds, so a formally empty shell has one too.", "Energies are from the Fermi level, and states are counted down to −12 eV, or −17 for La 5d. A shell may have gaps between its marks, so its centre is a mean and needn't be a level. Weight in a distant band can pull a mark far out, and the centre too.", "Densities of states are of both spins, and are converged to about 5%, except beside narrow peaks and in dips. Those at the Fermi level are averaged over about 0.1 eV, so beside a steep edge they take in its tail.", "The rest of the states lies in shells that aren't named, such as most elements' outer s, or in no orbital, as between the atoms. Most metals' empty p shells aren't projected on, so their neighbours' counts and shares take in part of that weight.", "The empty d shell of Ca is projected on for the shares, and not for the counts.", "The d shells of Ca and La are wide enough to take in part of the neighbours' states, so their weight in the filled states and at the Fermi level can be too high.", "The f shell of La is empty in the free atom, so its count is mixed in from other states, and its weight in the filled states and at the Fermi level depends much on the projection."], "caution": "The crystal's structure or ground state is in some doubt; see the notes after the results.", "values": {"filled_shells": {"La 5d": {"electrons_per_atom": 2.8, "centre_eV": -1.39, "lower_mark_eV": -2.7, "upper_mark_eV": -0.2}, "La 4f": {"electrons_per_atom": 0.2, "centre_eV": -1.67, "lower_mark_eV": -2.4, "upper_mark_eV": -0.3}, "Ni 3d": {"electrons_per_atom": 9.0, "centre_eV": -1.97, "lower_mark_eV": -2.4, "upper_mark_eV": -1.5}}, "states_at_the_fermi_level_per_eV_per_atom": 0.98, "mean_states_per_eV_per_atom_in_ranges_from_the_fermi_level": {"−1.5 to 0 eV": 0.72, "−0.3 to 0 eV": 0.78, "0 to 0.3 eV": 0.99, "0 to 1.5 eV": 1.26}, "shares_at_the_fermi_level_percent": {"La 5d": 41, "Ca 3d": 28, "Ni 3d": 6, "La 4f": 2, "the rest": 23}, "states_at_the_fermi_level_per_eV_per_atom_of_its_element": {"Ca 3d": 0.54, "La 5d": 1.6, "La 4f": 0.086, "Ni 3d": 0.24}}, "structure": {"cell": {"a": 3.824, "b": 12.923, "c": 10.165}, "sites": [["Ca", "8f", 0, 0.1442, 0.0733], ["La", "4c", 0, 0.4042, 0.25], ["Ni", "4c", 0, 0.7652, 0.25]], "relaxed_in": "r²SCAN", "starting_structure": "a calculated one from the Alexandria database"}, "ground_state": {"method": "r²SCAN", "program": "our DFT code", "energy_above_hull_meV_per_atom": 53, "magnetic_order": "ferromagnetic", "kind_of_order_is_decided_in_this_method": false}, "notes_on_the_results": {"notes": ["Within 1.5 eV of the Fermi level the density of states, per eV and atom and averaged over about 0.1 eV, is highest (1.70) at +1.00 eV. Within 1.5 eV of the Fermi level it is lowest (0.57) at −0.85 eV.", "The remaining notes are on the crystal's structure and ground state.", "The magnetic order is undecided, since a rougher run with opposed spins, which are slight within the atomic spheres, ended near or below parallel spins and wasn't followed up. DFT often gives a metal weak moments that the real one lacks, so this one's may not be real."]}, "run_times": {"this_property": ["Our DFT code, r²SCAN single point with density of states, 2 runs (8 atoms, 400 k-points, 2,268-point k-mesh for the density of states, spin-polarised): 88 to 93 s each on 16 vCPUs (AMD EPYC).", "Of these, the runs added for the analysis of the shells (methods run: r²SCAN) used 23 vCPU-minutes.", "Of these, the runs added for the analysis of the Fermi level (methods run: r²SCAN) used 25 vCPU-minutes.", "A calculation may also rest on runs that weren't added for it."]}}